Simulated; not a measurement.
{"formula": "Lu3TaO7", "space_group": "P-1", "property": "electric field gradients and quadrupole couplings", "method": {"name": "r²SCAN", "program": "dft", "known_error": "In our tests on 74 crystals, 83 quadrupole couplings of various elements lay typically 10% from the measured ones, and within 25% four times in five, though small ones can be far off."}, "notes": ["The gradients are for atoms at rest. Vzz is the tensor's principal value of largest size. A coupling is the size of eQVzz/h, for the isotope's tabulated quadrupole moment Q (Stone, IAEA, INDC(NDS)-0833, 2021). A site's number counts its element's sites in the structure's order.", "Spin–orbit coupling is left out, which can move the gradients at and beside Lu and Ta. In our tests it moved some heavy elements' by next to nothing, and Bi's in Bi₂Se₃ by over half.", "The remaining notes are on the crystal's structure and ground state.", "In a wide-gap oxide of Ti, V, Nb, Ta, Mo or W, the gap in r²SCAN is typically 0 to 15% below the measured edge of absorption, by our tests.", "With spin–orbit coupling a gap in r²SCAN is usually too narrow, so it needn't be nearer the real one than the gap without."], "caution": "Some of these results are doubtful; see the notes after them.", "structure": {"cell": {"a": 6.235, "b": 6.353, "c": 7.437, "alpha": 73.27, "beta": 89.65, "gamma": 82.18}, "sites": [["Lu", "2i", 0.2647, 0.4613, 0.3851], ["Lu", "2i", 0.2681, 0.4525, 0.8939], ["Lu", "2i", 0.4549, 0.9926, 0.7492], ["Ta", "1a", 0, 0, 0], ["Ta", "1b", 0, 0, 0.5], ["O", "2i", 0.0734, 0.6635, 0.1096], ["O", "2i", 0.0797, 0.6753, 0.5471], ["O", "2i", 0.095, 0.9513, 0.7629], ["O", "2i", 0.2939, 0.0684, 0.0204], ["O", "2i", 0.2944, 0.0735, 0.4465], ["O", "2i", 0.4448, 0.3457, 0.6659], ["O", "2i", 0.463, 0.3605, 0.1593]], "relaxed_in": "r²SCAN", "starting_structure": "a guess, made by putting other elements into another crystal's structure, and relaxing or resizing it with learned potentials"}, "values": {"sites": {"Lu1": {"Vzz_1e21_V_per_m2": -13.0, "asymmetry": 0.93, "isotope": "175Lu", "quadrupole_coupling_size_MHz": 1101, "highest_NQR_line_MHz": 214}, "Lu2": {"Vzz_1e21_V_per_m2": 24.6, "asymmetry": 0.98, "isotope": "175Lu", "quadrupole_coupling_size_MHz": 2077, "highest_NQR_line_MHz": 399}, "Lu3": {"Vzz_1e21_V_per_m2": -27.6, "asymmetry": 0.24, "isotope": "175Lu", "quadrupole_coupling_size_MHz": 2327, "highest_NQR_line_MHz": 496}, "Ta1": {"Vzz_1e21_V_per_m2": 31.9, "asymmetry": 0.63, "isotope": "181Ta", "quadrupole_coupling_size_MHz": 2443, "highest_NQR_line_MHz": 502}, "Ta2": {"Vzz_1e21_V_per_m2": 25.5, "asymmetry": 0.53, "isotope": "181Ta", "quadrupole_coupling_size_MHz": 1952, "highest_NQR_line_MHz": 406}, "O1": {"Vzz_1e21_V_per_m2": 2.14, "asymmetry": 0.6, "Vzz_axis": "at 36° to its shortest bond (to Ta)", "isotope": "17O", "quadrupole_coupling_size_MHz": 1.32, "highest_NQR_line_MHz": 0.374}, "O2": {"Vzz_1e21_V_per_m2": 1.74, "asymmetry": 0.48, "Vzz_axis": "at 73° to its shortest bond (to Ta)", "isotope": "17O", "quadrupole_coupling_size_MHz": 1.08, "highest_NQR_line_MHz": 0.31}, "O3": {"Vzz_1e21_V_per_m2": -1.31, "asymmetry": 0.65, "Vzz_axis": "at 87° to its shortest bond (to Ta)", "isotope": "17O", "quadrupole_coupling_size_MHz": 0.808, "highest_NQR_line_MHz": 0.226}, "O4": {"Vzz_1e21_V_per_m2": 1.77, "asymmetry": 0.99, "isotope": "17O", "quadrupole_coupling_size_MHz": 1.09, "highest_NQR_line_MHz": 0.289}, "O5": {"Vzz_1e21_V_per_m2": 1.57, "asymmetry": 0.92, "Vzz_axis": "at 72° to its shortest bond (to Ta)", "isotope": "17O", "quadrupole_coupling_size_MHz": 0.973, "highest_NQR_line_MHz": 0.261}, "O6": {"Vzz_1e21_V_per_m2": -2.32, "asymmetry": 0.63, "Vzz_axis": "towards a neighbouring Lu", "isotope": "17O", "quadrupole_coupling_size_MHz": 1.44, "highest_NQR_line_MHz": 0.404}, "O7": {"Vzz_1e21_V_per_m2": -2.8, "asymmetry": 0.33, "Vzz_axis": "at 25° to its shortest bond (to Lu)", "isotope": "17O", "quadrupole_coupling_size_MHz": 1.73, "highest_NQR_line_MHz": 0.509}}}, "ground_state": {"method": "r²SCAN", "program": "dft", "energy_above_hull_meV_per_atom": 8, "magnetic_order": "none"}, "notes_on_the_results": {"notes": ["By Löwdin's projections, O1's p orbital along the axis of Vzz holds 1.65 electrons, and the two across it 1.69 each on average; O6's p orbital along the axis of Vzz holds 1.69 electrons, and the two across it 1.66 each on average; O7's p orbital along the axis of Vzz holds 1.69 electrons, and the two across it 1.66 each on average. These counts move charge from anions to cations, so they compare only between sites with like neighbours, and to about 0.03 electron. In our tests an imbalance of under 0.2 electron followed the gradient poorly.", "Where the asymmetry is near 1, Vzz's sign and axis say little."]}, "run_times": {"this_property": ["r²SCAN single point with electric field gradients (22 atoms, 144 k-points): 33 s on 16 vCPUs (AMD EPYC).", "r²SCAN single point (22 atoms, 144 k-points): 32 s on 16 vCPUs (AMD EPYC).", "Together these used 17 vCPU-minutes."]}}